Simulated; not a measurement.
{"material": "amorphous SiO₂/largely crystalline HfO₂ with an oxide layer of 75% Mo and 25% La", "family": "dipole layers between amorphous silica and largely crystalline hafnia", "design": {"dopant": "Mo", "codopant": "La", "share": 25}, "added_cations_1e14_per_cm2": {"La": 1.81, "Mo": 5.44}, "method": "Learned potentials made this structure. NEP89 quenched the two films, and PET-MAD relaxed them, and then, with every mass set to 25 u, melted the middle of the stack at 5000 K, held it at 3200 K for 4.5 ps, cooled it to 1400 K in 9 ps and then to 100 K, and relaxed it. r²SCAN at 500 eV (PAW, Γ point, dipole correction) then relaxed it for up to 12 steps, towards 0.12 eV/Å. Atoms tagged 0 stayed where the potentials put them, and those tagged 2 moved as one body. The undoped stacks' and crystalline oxides' values were calculated beforehand in the DFT code, with the same PAW files. A threshold shift is the vacuum step of a blank, which is the same stack with a layer of HfO₂, less this stack's.", "check_against_measurements": "This method missed its check: for six elements, differences between mean shifts were 0.32 V off, where 0.25 was allowed and predicting no change gives 0.44. That supports a large change's direction, and not its size. The other quantities are unchecked. No measured shift was compared for Mo.", "limits": "There is no silicon channel, gate metal or fixed charge, and the layer was put at the interface by hand. The potentials have no explicit long-range electrostatics. PET-MAD's energies favour large dipoles more than r²SCAN's do, so it probably exaggerates differences between layers. The slab's free faces can set its gap. The melt's height is fixed by an assumed volume for each oxide, which the added thickness mostly repeats.", "note": "This is one small glass. Its step scatters from glass to glass by 0.6 to 1.2 V, depending on the layer, so only the mean of many is a prediction. A state's shares are as the DFT code divides it among the atoms, and another division would give other shares.", "zero_of_the_shifts": "The blank only adds HfO₂ to HfO₂, which should shift nothing, yet its vacuum step lies 0.26 ± 0.05 V from that of the stack with no layer, for an unknown cause. So the zero of these shifts is unsure by about that much, and those from the blank were mostly more negative than the measured ones.", "threshold_shift_of_all_cells_V": {"mean": -0.326, "standard_error": 0.084, "cells": 125, "mean_from_the_stack_with_no_layer": -0.053}, "r2SCAN": {"vacuum_step_hafnia_less_silica_eV": -0.841, "slab_gap_eV": 2.563, "highest_filled_state_shares": {"Si": 0.0, "O": 0.96, "Hf": 0.04, "La": 0.0, "Mo": 0.0}, "lowest_empty_state_shares": {"Si": 0.01, "O": 0.42, "Hf": 0.01, "La": 0.01, "Mo": 0.56}, "threshold_shift_V": -0.853, "largest_force_left_eV_per_angstrom": 0.09, "dopants": {"La": {"effective_coordination_number": 5.23, "oxygen_bond_angstrom": 2.38, "share_of_its_oxygens_on_Si": 0.36, "share_of_its_oxygens_on_Hf": 0.09}, "Mo": {"effective_coordination_number": 3.9, "oxygen_bond_angstrom": 1.781, "share_of_its_oxygens_on_Si": 0.12, "share_of_its_oxygens_on_Hf": 0.4}}, "Si_O_Si_bridges": 43, "oxygens_on_one_Si": 10, "O_O_bonds": 0}, "structure_from_the_learned_potentials": {"cell_angstrom": [10.5, 10.5, 31.0], "elements": "Si O O O O O Si O O O O O Si Si O Si O O O Si O O O Si O Si Si Si O O Si Si O Si Si Si O O O Si Si O Si O O Si O O O O O Si O Si O O O O Si O Si O Si O O O O O O O O O O O O O O O Hf Hf O O O O O Hf Hf Hf Hf O O O O O O O Hf O Hf Hf O Hf O Hf Hf O O O O O Hf O O O O O O Hf O O O Hf O O Hf Hf O Hf O O Hf O Hf Hf O Hf O O O O O O Hf Hf La O O O O O O La O O O O Mo Mo O O Mo O O Mo O O O Mo O Mo O O O", "tags": "11011111001111111000010010000111011000100000100000101010101000101110011111122212122121211121221121222221222111211212211212111112221221221112221111111111111111111111111111111", "positions_angstrom": [[9.9, 1.139, 11.724], [4.61, 4.753, 12.04], [5.498, 1.942, 7.928], [5.692, 8.192, 12.018], [2.391, 7.942, 14.997], [3.672, 7.582, 10.224], [2.514, 6.653, 9.602], [2.382, 5.36, 15.566], [8.62, 5.064, 6.828], [3.021, 6.167, 8.134], [3.605, 1.441, 12.438], [7.515, 3.425, 10.669], [4.882, 8.52, 10.711], [7.186, 2.456, 11.958], [5.838, 5.646, 14.364], [2.075, 6.488, 14.478], [6.572, 3.433, 13.093], [2.45, 4.68, 5.925], [6.457, 4.384, 8.157], [3.416, 8.642, 6.389], [3.221, 0.674, 7.568], [8.206, 5.766, 9.467], [1.993, 8.897, 7.185], [6.089, 3.212, 7.106], [2.619, 9.025, 18.695], [8.752, 9.887, 7.45], [2.376, 6.126, 6.62], [6.188, 8.374, 7.94], [5.011, 3.895, 6.102], [3.91, 1.91, 10.038], [3.01, 4.947, 12.074], [4.543, 1.018, 11.23], [9.232, 0.253, 6.151], [8.057, 4.93, 10.861], [2.298, 4.576, 16.969], [0.744, 7.982, 7.712], [3.233, 3.182, 7.921], [9.786, 8.64, 7.623], [1.124, 7.486, 9.256], [7.53, 5.58, 7.944], [8.826, 3.444, 6.73], [0.48, 1.343, 7.768], [0.002, 1.269, 6.209], [3.533, 9.895, 5.359], [2.365, 5.391, 10.634], [3.462, 3.5, 6.322], [7.404, 2.807, 6.258], [4.726, 8.61, 7.322], [8.807, 0.345, 8.77], [3.287, 2.171, 5.415], [7.036, 5.728, 11.869], [3.953, 1.818, 8.47], [9.502, 10.118, 11.534], [2.821, 0.724, 5.962], [2.252, 3.628, 12.692], [9.991, 2.781, 5.802], [6.12, 1.317, 11.498], [9.069, 2.975, 8.272], [5.97, 4.959, 12.924], [6.768, 6.92, 7.522], [9.789, 1.638, 8.829], [0.836, 6.633, 6.782], [2.199, 2.006, 12.994], [7.237, 9.408, 7.276], [4.326, 10.032, 10.691], [10.227, 1.907, 10.317], [0.756, 1.497, 12.505], [3.229, 7.18, 5.708], [1.272, 0.677, 5.448], [9.477, 4.917, 11.747], [10.393, 3.476, 14.368], [6.124, 8.502, 9.552], [1.011, 8.033, 21.192], [2.362, 0.103, 20.856], [10.082, 0.4, 20.634], [10.001, 5.445, 25.592], [1.944, 5.451, 25.631], [7.512, 3.703, 23.823], [4.896, 5.754, 19.2], [0.796, 0.195, 25.212], [8.968, 2.276, 17.148], [10.038, 3.694, 23.634], [1.945, 8.944, 25.631], [3.514, 5.036, 22.016], [4.745, 5.457, 25.573], [9.581, 3.768, 21.458], [3.376, 8.949, 24.097], [2.256, 4.332, 20.679], [5.352, 3.568, 21.668], [3.767, 2.16, 21.954], [4.747, 1.956, 25.575], [6.252, 9.592, 21.364], [10.038, 7.197, 23.635], [4.787, 7.201, 23.614], [2.414, 2.672, 19.445], [8.633, 2.033, 22.024], [8.629, 5.452, 24.119], [2.244, 10.058, 16.322], [8.628, 1.952, 24.119], [0.796, 7.197, 25.214], [7.514, 7.204, 23.824], [6.037, 0.205, 25.206], [4.746, 8.954, 25.571], [3.995, 2.585, 18.142], [0.797, 3.696, 25.214], [2.258, 0.197, 23.813], [4.786, 3.7, 23.618], [6.186, 1.719, 21.311], [8.698, 5.5, 22.057], [5.971, 5.647, 21.104], [6.038, 3.704, 25.206], [0.846, 2.7, 21.262], [3.862, 8.814, 21.921], [7.186, 5.454, 25.636], [2.345, 2.966, 16.759], [2.26, 3.7, 23.816], [10.001, 8.953, 25.591], [5.682, 7.662, 21.713], [0.512, 5.244, 20.937], [1.948, 1.946, 25.631], [0.963, 0.844, 18.433], [6.038, 7.204, 25.203], [8.643, 8.853, 21.914], [4.416, 9.796, 14.141], [2.719, 8.022, 20.339], [6.993, 6.162, 16.002], [8.944, 3.824, 19.594], [3.377, 1.949, 24.099], [7.188, 1.956, 25.641], [7.51, 0.206, 23.825], [9.622, 5.295, 18.485], [7.186, 8.956, 25.637], [3.376, 5.452, 24.099], [4.566, 0.398, 21.26], [2.257, 7.2, 23.812], [8.628, 8.955, 24.117], [7.776, 0.565, 19.237], [8.587, 5.424, 16.87], [4.655, 3.779, 19.831], [4.785, 0.202, 23.618], [10.006, 1.946, 25.587], [10.036, 0.193, 23.632], [9.78, 7.196, 21.382], [7.99, 0.281, 21.226], [7.909, 8.562, 11.668], [3.763, 4.675, 17.692], [4.829, 8.905, 17.019], [2.773, 6.191, 13.069], [2.857, 6.089, 19.69], [8.623, 1.901, 12.443], [4.345, 0.593, 19.21], [0.579, 1.48, 16.187], [2.244, 1.287, 14.466], [6.012, 6.071, 17.653], [4.235, 1.106, 16.794], [6.148, 2.633, 17.824], [1.113, 1.142, 20.167], [3.689, 10.021, 17.536], [4.866, 7.662, 19.927], [9.684, 10.191, 15.37], [2.752, 9.746, 14.369], [8.923, 8.036, 13.735], [8.369, 5.284, 14.338], [9.851, 4.914, 13.606], [7.202, 0.303, 16.441], [7.408, 8.087, 15.953], [7.317, 10.061, 13.627], [8.273, 9.261, 14.833], [9.267, 6.917, 19.496], [7.501, 1.468, 17.675], [2.016, 9.526, 12.855], [1.001, 4.998, 17.83], [0.458, 6.254, 14.107]]}, "structure_after_r2SCAN": {"cell_angstrom": [10.5, 10.5, 31.0], "elements": "Si O O O O O Si O O O O O Si Si O Si O O O Si O O O Si O Si Si Si O O Si Si O Si Si Si O O O Si Si O Si O O Si O O O O O Si O Si O O O O Si O Si O Si O O O O O O O O O O O O O O O Hf Hf O O O O O Hf Hf Hf Hf O O O O O O O Hf O Hf Hf O Hf O Hf Hf O O O O O Hf O O O O O O Hf O O O Hf O O Hf Hf O Hf O O Hf O Hf Hf O Hf O O O O O O Hf Hf La O O O O O O La O O O O Mo Mo O O Mo O O Mo O O O Mo O Mo O O O", "tags": "11011111001111111000010010000111011000100000100000101010101000101110011111122212122121211121221121222221222111211212211212111112221221221112221111111111111111111111111111111", "positions_angstrom": [[9.851, 1.193, 11.75], [4.579, 4.787, 12.124], [5.498, 1.942, 7.928], [5.632, 8.183, 12.033], [2.257, 8.022, 15.086], [3.668, 7.632, 10.185], [2.518, 6.672, 9.606], [2.216, 5.471, 15.679], [8.62, 5.064, 6.828], [3.021, 6.167, 8.134], [3.482, 1.52, 12.453], [7.414, 3.479, 10.71], [4.871, 8.555, 10.709], [7.116, 2.52, 12.01], [5.794, 5.725, 14.434], [1.99, 6.564, 14.538], [6.573, 3.513, 13.172], [2.45, 4.68, 5.925], [6.457, 4.384, 8.157], [3.416, 8.642, 6.389], [3.221, 0.674, 7.568], [8.176, 5.761, 9.484], [1.993, 8.897, 7.185], [6.089, 3.212, 7.106], [2.402, 9.205, 18.858], [8.752, 9.887, 7.45], [2.376, 6.126, 6.62], [6.188, 8.374, 7.94], [5.011, 3.895, 6.102], [3.896, 1.905, 10.035], [2.984, 5.029, 12.163], [4.461, 1.062, 11.291], [9.232, 0.253, 6.151], [7.991, 4.974, 10.901], [2.111, 4.764, 17.126], [0.744, 7.982, 7.712], [3.233, 3.182, 7.921], [9.786, 8.64, 7.623], [1.125, 7.488, 9.251], [7.53, 5.58, 7.944], [8.826, 3.444, 6.73], [0.48, 1.343, 7.768], [0.002, 1.269, 6.209], [3.533, 9.895, 5.359], [2.368, 5.467, 10.705], [3.462, 3.5, 6.322], [7.404, 2.807, 6.258], [4.726, 8.61, 7.322], [8.807, 0.345, 8.77], [3.287, 2.171, 5.415], [6.986, 5.789, 11.913], [3.953, 1.818, 8.47], [9.453, 10.167, 11.6], [2.821, 0.724, 5.962], [2.191, 3.733, 12.785], [9.991, 2.781, 5.802], [6.026, 1.389, 11.602], [9.069, 2.975, 8.272], [5.939, 5.029, 13.0], [6.768, 6.92, 7.522], [9.789, 1.638, 8.829], [0.836, 6.633, 6.782], [2.11, 2.106, 13.07], [7.237, 9.408, 7.276], [4.292, 10.056, 10.79], [10.203, 1.908, 10.324], [0.67, 1.627, 12.553], [3.229, 7.18, 5.708], [1.272, 0.677, 5.448], [9.39, 4.927, 11.816], [10.274, 3.552, 14.483], [6.101, 8.554, 9.551], [0.838, 8.225, 21.387], [2.163, 0.299, 21.042], [9.891, 0.626, 20.786], [9.82, 5.671, 25.796], [1.763, 5.677, 25.835], [7.331, 3.929, 24.027], [4.7, 5.968, 19.373], [0.615, 0.421, 25.416], [8.798, 2.381, 17.328], [9.858, 3.921, 23.839], [1.764, 9.17, 25.835], [3.337, 5.236, 22.217], [4.565, 5.683, 25.777], [9.411, 3.982, 21.652], [3.196, 9.176, 24.301], [2.077, 4.534, 20.884], [5.155, 3.805, 21.868], [3.565, 2.392, 22.146], [4.566, 2.182, 25.779], [6.062, 9.815, 21.563], [9.857, 7.423, 23.839], [4.606, 7.428, 23.819], [2.231, 2.882, 19.638], [8.438, 2.262, 22.222], [8.448, 5.679, 24.323], [2.054, 10.191, 16.419], [8.448, 2.179, 24.323], [0.616, 7.424, 25.418], [7.333, 7.431, 24.028], [5.856, 0.431, 25.411], [4.565, 9.18, 25.775], [3.813, 2.775, 18.338], [0.617, 3.922, 25.418], [2.077, 0.423, 24.017], [4.605, 3.926, 23.822], [5.98, 1.943, 21.515], [8.519, 5.712, 22.258], [5.77, 5.868, 21.3], [5.858, 3.93, 25.41], [0.664, 2.903, 21.445], [3.674, 9.025, 22.112], [7.005, 5.68, 25.84], [2.134, 3.152, 16.953], [2.08, 3.926, 24.02], [9.82, 9.179, 25.795], [5.489, 7.891, 21.899], [0.335, 5.458, 21.135], [1.767, 2.172, 25.835], [0.848, 1.035, 18.592], [5.858, 7.43, 25.408], [8.465, 9.073, 22.109], [4.219, 9.888, 14.177], [2.535, 8.241, 20.53], [6.83, 6.269, 16.165], [8.8, 4.036, 19.778], [3.197, 2.175, 24.303], [7.008, 2.182, 25.845], [7.329, 0.432, 24.029], [9.462, 5.518, 18.68], [7.005, 9.182, 25.841], [3.196, 5.678, 24.303], [4.37, 0.628, 21.456], [2.077, 7.426, 24.016], [8.447, 9.181, 24.322], [7.556, 0.765, 19.441], [8.402, 5.563, 17.065], [4.47, 3.995, 20.014], [4.604, 0.429, 23.822], [9.825, 2.172, 25.792], [9.856, 0.419, 23.836], [9.595, 7.409, 21.58], [7.806, 0.505, 21.435], [7.829, 8.657, 11.954], [3.552, 4.872, 17.884], [4.618, 9.105, 17.202], [2.793, 6.268, 13.183], [2.675, 6.3, 19.899], [8.556, 1.944, 12.445], [4.145, 0.798, 19.399], [0.439, 1.644, 16.329], [2.13, 1.421, 14.551], [5.787, 6.228, 17.773], [3.991, 1.298, 16.982], [5.966, 2.8, 17.97], [0.935, 1.353, 20.332], [3.46, 10.203, 17.704], [4.685, 7.876, 20.107], [9.505, 10.343, 15.639], [2.572, 9.838, 14.496], [8.837, 8.188, 14.016], [8.334, 5.461, 14.462], [9.756, 4.976, 13.678], [7.01, 0.412, 16.647], [7.221, 8.201, 16.157], [7.19, 10.161, 13.827], [8.114, 9.4, 15.091], [9.064, 7.13, 19.697], [7.309, 1.614, 17.853], [1.761, 9.671, 13.014], [0.821, 5.244, 17.961], [0.412, 6.321, 14.036]]}, "run_times": ["melt and quench of 2 cells with the learned potential PET-MAD, 64 runs (173 atoms): 2,351 to 5,609 s each on 4 vCPUs (AMD EPYC, Intel Xeon).", "r²SCAN relaxation, 127 runs (173 atoms): 161 to 933 s each on 16 vCPUs (AMD EPYC, Intel Xeon).", "HSE06 single point, 4 runs (173 atoms): 524 to 1,061 s each on 16 vCPUs (AMD EPYC, Intel Xeon)."]}